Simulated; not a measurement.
{"material": "Sc₃In on 4H-SiC(0001)", "family": "contacts to silicon carbide", "design": {"semiconductor": "4H-SiC", "face": "(0001)", "contact": "Sc3In"}, "name": "Sc₃In on 4H-SiC(0001)", "semiconductor": "4H-SiC", "semiconductor_face": "(0001)", "contact": "Sc3In", "contact_structure": "relaxed from COD 2310365", "contact_space_group": "P6_3/mmc", "spin": "none, so any magnetic order is left out", "terminating_element": null, "segregated_element": null, "method": "Periodic cells of alternating semiconductor and contact, each with two interfaces and its own orientation of the contact, which takes the strain. The learned potential PET-MAD chose each cell's endings and arrangement. Our DFT code then relaxed all but the semiconductor's middle in r²SCAN (PAW, 480 eV). A barrier joins r²SCAN's Fermi level to the bulk's HSE06 band edges through the electrostatic potential in that middle, with spin–orbit coupling in the valence edge. It is the named face's, and the interface energy is the mean of that face's and the opposite one's. The interface energy is against the bulk semiconductor and the strained contact, whose strain energy is the learned potential's, at the chemical potentials given, which are in the middle of any range that is left free, and against the pure element for any added atoms. That with no reservoir has each cell at the potentials that favour it least, of those that the two crystals allow. A relaxation has settled once its forces are under 0.12 eV/Å and the next step promises under 0.03 eV, or once they are under 0.35 eV/Å and two steps have gained under 0.03 eV.", "check_against_measurements": {"summary": "This method failed its comparison with measurements on such contacts. Against 8 published barriers of cleanly laid or reacted contacts on bare 6H-SiC, it was 0.39 eV off (root mean square), and 0.18 eV too high on average. Seven more, on oxygen-covered 3C-SiC, were 0.71 eV too low. Over all 15, the difference between two contacts was 0.51 eV off, which is worse than the 0.41 eV of predicting none, and had the right sign in only 12 of 23 pairs that differ by 0.2 eV or more. Most compounds, and interface energies, are unchecked. The calculated gaps are 0.11 to 0.14 eV under the measured ones in Hara's thesis (Kyoto University). So these values are this method's, and aren't known to be a real contact's.", "properties": {}}, "notes": ["on this polar face the barrier is rough, as the potential's slope in the semiconductor's middle is followed in a straight line to the face", "every interface is clean and at 0 K; the search lets the outer 3 to 4 Å of each crystal mix, which for a reactive metal can take up most or all of the contact, as that may be only 11 Å thick", "the search is short and can miss the lowest arrangement, and the barriers have no image lowering or band bending", "the k-mesh is shifted to leave out the zone's centre, so states at a band's very edge aren't sampled; a negative barrier means that the Fermi level lies in the band, and its size is rough", "VASP supplied the band edges' small steps from the k-mesh to the true extrema, and the spin–orbit shift", "the search could add or remove outer atoms, so the element that meets the contact needn't be the one that usually ends this face"], "electron_barrier_eV": 0.62, "hole_barrier_eV": 2.51, "hse06_band_gap_eV": 3.14, "interface_energy_J_per_m2": 0.5, "interface_energy_with_no_reservoir_J_per_m2": 0.73, "values_are": "means over the cells", "cells_without_a_result": 0, "barrier_standard_error_eV": 0.42, "barrier_standard_error_is": "from these cells' scatter", "chemical_potentials_against_the_elements_eV": {"Si": -0.36, "C": -0.36, "Sc": -0.24, "In": -0.73}, "cells": [{"contact_face": "(0001)", "contact_strains_percent": [-4.4, -4.4], "area_angstrom2": 32.8, "formula": "C36In6Sc21Si37", "electron_barrier_eV": 1.04, "hole_barrier_eV": 2.09, "interface_energy_J_per_m2": 0.16, "rough_electron_barrier_at_the_opposite_face_eV": 1.27, "k_mesh": [6, 6, 1], "largest_force_eV_per_angstrom": 0.077, "relaxation_settled": true, "thickest_mixed_layer_angstrom": 0.8, "contact_atoms": 27, "contact_atoms_over_3.6_angstrom_from_the_semiconductors": 17, "structure_from_the_learned_potential": {"lattice_angstrom": [[6.152, 0.0, 0.0], [-3.076, 5.327, 0.0], [1.545, -0.883, 40.804]], "species": ["Sc", "Sc", "Sc", "In", "Si", "Sc", "Sc", "Sc", "C", "C", "C", "C", "Si", "Si", "Si", "Si", "C", "C", "C", "C", "Si", "Si", "Si", "Si", "C", "C", "C", "C", "Si", "Si", "Si", "Si", "C", "C", "C", "C", "Si", "Si", "Si", "Si", "C", "C", "C", "C", "Si", "Si", "Si", "Si", "C", "C", "C", "C", "Si", "Si", "Si", "Si", "C", "C", "C", "C", "Si", "Si", "Si", "Si", "C", "C", "C", "C", "Si", "Si", "Si", "Si", "C", "C", "C", "C", "Si", "Si", "Si", "Si", "Sc", "Sc", "Sc", "In", "In", "Sc", "Sc", "Sc", "In", "Sc", "Sc", "Sc", "In", "Sc", "Sc", "Sc", "In", "Sc", "Sc", "Sc"], "cartesian_positions_angstrom": [[-0.002, 1.778, -14.88], [1.535, 4.444, -14.871], [3.075, 1.773, -14.874], [-1.538, 4.439, -14.835], [4.616, 0.894, -12.925], [1.536, 0.862, -12.075], [-0.022, 3.564, -12.072], [3.096, 3.565, -12.073], [1.536, 2.661, -10.51], [-3.029, 5.297, -10.396], [-1.54, 2.717, -10.396], [-0.05, 5.297, -10.398], [3.109, 1.752, -9.801], [1.536, 4.478, -9.802], [-0.037, 1.753, -9.801], [-1.54, 4.437, -9.659], [1.537, 4.431, -7.899], [0.004, 1.777, -7.898], [3.07, 1.777, -7.898], [-1.539, 4.437, -7.802], [4.613, 0.885, -7.26], [0.006, 3.546, -7.236], [1.538, 0.893, -7.236], [3.069, 3.545, -7.235], [0.006, 3.548, -5.348], [1.538, 0.893, -5.348], [3.071, 3.548, -5.346], [4.614, 0.887, -5.362], [1.538, 4.439, -4.722], [3.076, 1.774, -4.722], [-1.538, 4.439, -4.727], [0.0, 1.775, -4.722], [1.538, 4.44, -2.836], [3.076, 1.776, -2.836], [-1.538, 4.44, -2.836], [0.0, 1.776, -2.836], [0.0, 0.0, -2.205], [-1.538, 2.664, -2.205], [3.076, 0.0, -2.205], [1.538, 2.664, -2.205], [0.0, 0.0, -0.312], [-1.538, 2.664, -0.312], [3.076, 0.0, -0.312], [1.538, 2.664, -0.312], [1.538, 4.44, 0.312], [3.076, 1.776, 0.312], [-1.538, 4.44, 0.312], [0.0, 1.776, 0.312], [1.538, 4.44, 2.199], [3.076, 1.776, 2.199], [-1.538, 4.44, 2.199], [0.0, 1.776, 2.199], [0.0, 3.552, 2.83], [1.538, 0.888, 2.83], [3.076, 3.552, 2.83], [4.614, 0.888, 2.83], [0.0, 3.554, 4.723], [1.539, 0.89, 4.731], [3.076, 3.553, 4.731], [4.614, 0.89, 4.731], [1.535, 4.439, 5.346], [3.076, 1.777, 5.353], [-1.534, 4.439, 5.346], [0.0, 1.782, 5.346], [1.533, 4.438, 7.241], [0.001, 1.784, 7.241], [-1.531, 4.438, 7.241], [3.077, 1.777, 7.259], [3.076, 5.329, 7.838], [1.537, 2.666, 7.874], [0.001, 5.326, 7.875], [-1.535, 2.667, 7.876], [3.074, 5.33, 9.705], [1.536, 2.666, 9.798], [-0.002, 5.328, 9.8], [4.613, 2.667, 9.801], [1.562, 4.454, 10.392], [-1.565, 4.457, 10.391], [0.0, 1.749, 10.392], [3.075, 1.777, 10.4], [-1.524, 2.669, 12.547], [0.006, 5.318, 12.548], [1.535, 2.672, 12.551], [-3.067, 5.329, 12.84], [0.005, 3.555, 15.267], [1.542, 0.896, 15.329], [4.615, 0.891, 15.33], [3.078, 3.557, 15.329], [3.082, 5.334, 17.978], [1.534, 2.677, 17.978], [0.004, 5.323, 17.98], [-1.524, 2.676, 17.981], [0.006, 3.558, 20.627], [1.535, 0.893, 20.624], [3.08, 3.57, 20.626], [4.628, 0.887, 20.627], [3.084, 5.336, 23.265], [1.536, 2.68, 23.281], [0.005, 5.326, 23.28], [-1.524, 2.678, 23.286]]}, "structure_relaxed_in_r2scan": {"lattice_angstrom": [[6.152, 0.0, 0.0], [-3.076, 5.327, 0.0], [1.542, -0.882, 40.842]], "species": ["Sc", "Sc", "Sc", "In", "Si", "Sc", "Sc", "Sc", "C", "C", "C", "C", "Si", "Si", "Si", "Si", "C", "C", "C", "C", "Si", "Si", "Si", "Si", "C", "C", "C", "C", "Si", "Si", "Si", "Si", "C", "C", "C", "C", "Si", "Si", "Si", "Si", "C", "C", "C", "C", "Si", "Si", "Si", "Si", "C", "C", "C", "C", "Si", "Si", "Si", "Si", "C", "C", "C", "C", "Si", "Si", "Si", "Si", "C", "C", "C", "C", "Si", "Si", "Si", "Si", "C", "C", "C", "C", "Si", "Si", "Si", "Si", "Sc", "Sc", "Sc", "In", "In", "Sc", "Sc", "Sc", "In", "Sc", "Sc", "Sc", "In", "Sc", "Sc", "Sc", "In", "Sc", "Sc", "Sc"], "cartesian_positions_angstrom": [[-0.012, 1.767, -14.832], [1.539, 4.453, -14.832], [3.088, 1.768, -14.835], [-1.535, 4.438, -14.803], [4.611, 0.889, -12.879], [1.534, 0.869, -12.077], [-0.02, 3.563, -12.08], [3.089, 3.564, -12.077], [1.538, 2.663, -10.484], [-3.038, 5.305, -10.389], [-1.539, 2.708, -10.388], [-0.04, 5.305, -10.389], [3.105, 1.758, -9.792], [1.537, 4.474, -9.792], [-0.031, 1.758, -9.792], [-1.538, 4.439, -9.686], [1.538, 4.434, -7.892], [0.004, 1.778, -7.892], [3.071, 1.778, -7.892], [-1.539, 4.439, -7.819], [4.613, 0.888, -7.259], [0.004, 3.549, -7.24], [1.538, 0.892, -7.24], [3.071, 3.549, -7.24], [0.004, 3.549, -5.347], [1.538, 0.893, -5.347], [3.072, 3.549, -5.346], [4.614, 0.888, -5.359], [1.538, 4.439, -4.724], [3.076, 1.776, -4.724], [-1.538, 4.44, -4.728], [0.0, 1.776, -4.724], [1.538, 4.44, -2.836], [3.076, 1.776, -2.836], [-1.538, 4.44, -2.836], [0.0, 1.776, -2.836], [0.0, 0.0, -2.205], [-1.538, 2.664, -2.205], [3.076, 0.0, -2.205], [1.538, 2.664, -2.205], [0.0, 0.0, -0.312], [-1.538, 2.664, -0.312], [3.076, 0.0, -0.312], [1.538, 2.664, -0.312], [1.538, 4.44, 0.312], [3.076, 1.776, 0.312], [-1.538, 4.44, 0.312], [0.0, 1.776, 0.312], [1.538, 4.44, 2.199], [3.076, 1.776, 2.199], [-1.538, 4.44, 2.199], [0.0, 1.776, 2.199], [0.0, 3.552, 2.83], [1.538, 0.888, 2.83], [3.076, 3.552, 2.83], [4.614, 0.888, 2.83], [0.0, 3.552, 4.721], [1.538, 0.888, 4.727], [3.076, 3.552, 4.727], [4.614, 0.888, 4.727], [1.536, 4.439, 5.346], [3.076, 1.776, 5.348], [-1.536, 4.439, 5.346], [0.0, 1.779, 5.346], [1.536, 4.439, 7.238], [0.001, 1.78, 7.238], [-1.535, 4.439, 7.238], [3.076, 1.776, 7.242], [3.076, 5.328, 7.859], [1.538, 2.664, 7.868], [0.001, 5.328, 7.868], [-1.537, 2.665, 7.868], [3.077, 5.328, 9.734], [1.541, 2.664, 9.776], [0.001, 5.331, 9.776], [4.613, 2.664, 9.776], [1.548, 4.446, 10.409], [-1.546, 4.446, 10.408], [0.001, 1.766, 10.409], [3.077, 1.777, 10.376], [-1.527, 2.674, 12.562], [-0.002, 5.316, 12.563], [1.528, 2.672, 12.563], [-3.08, 5.333, 12.931], [0.007, 3.552, 15.318], [1.527, 0.88, 15.346], [4.631, 0.882, 15.346], [3.082, 3.571, 15.346], [3.076, 5.334, 18.001], [1.516, 2.683, 17.997], [0.0, 5.301, 17.997], [-1.509, 2.686, 17.996], [0.007, 3.555, 20.667], [1.52, 0.878, 20.664], [3.082, 3.583, 20.664], [4.637, 0.881, 20.666], [3.08, 5.333, 23.321], [1.52, 2.682, 23.34], [0.004, 5.303, 23.342], [-1.508, 2.685, 23.342]]}}, {"contact_face": "(10-10)", "contact_strains_percent": [2.9, -4.4], "area_angstrom2": 32.8, "formula": "C33In4Sc14Si32", "electron_barrier_eV": 0.2, "hole_barrier_eV": 2.93, "interface_energy_J_per_m2": 0.83, "rough_electron_barrier_at_the_opposite_face_eV": 1.17, "depth_of_the_deepest_atom_whose_bonding_differs_from_the_bulks_angstrom": 5.1, "k_mesh": [6, 4, 1], "largest_force_eV_per_angstrom": 0.077, "relaxation_settled": true, "thickest_mixed_layer_angstrom": 0.8, "contact_atoms": 18, "contact_atoms_over_3.6_angstrom_from_the_semiconductors": 9, "structure_from_the_learned_potential": {"lattice_angstrom": [[0.0, 5.327, 0.0], [-6.152, 0.0, 0.0], [-1.526, -0.893, 32.696]], "species": ["Sc", "In", "In", "Sc", "Sc", "Sc", "C", "C", "C", "C", "Si", "Si", "Si", "Si", "C", "C", "C", "C", "Si", "Si", "Si", "Si", "C", "C", "C", "C", "Si", "Si", "Si", "Si", "C", "C", "C", "C", "Si", "Si", "Si", "Si", "C", "C", "C", "C", "Si", "Si", "Si", "Si", "C", "C", "C", "C", "Si", "Si", "Si", "Si", "C", "C", "C", "C", "Si", "Si", "Si", "Si", "Si", "Si", "C", "C", "Si", "C", "C", "Si", "Sc", "Sc", "C", "Sc", "Sc", "Sc", "In", "Sc", "In", "Sc", "Sc", "Sc", "Sc"], "cartesian_positions_angstrom": [[-3.076, 1.248, -14.75], [-6.149, 1.253, -14.675], [-3.068, 3.733, -13.1], [-6.15, 3.517, -12.18], [-4.563, 0.94, -11.994], [-1.587, 0.94, -11.992], [-6.153, 5.302, -10.503], [-1.5, 2.642, -10.404], [-4.656, 2.642, -10.405], [-3.077, 0.054, -10.402], [-4.589, 4.412, -9.797], [-1.565, 4.413, -9.798], [-3.078, 1.83, -9.74], [-6.154, 1.763, -9.713], [-4.617, 4.438, -7.896], [-1.536, 4.441, -7.896], [-3.078, 1.787, -7.858], [-6.152, 1.755, -7.844], [-6.153, 3.549, -7.25], [-3.075, 3.56, -7.241], [-4.61, 0.88, -7.236], [-1.544, 0.882, -7.235], [-6.151, 3.552, -5.358], [-1.539, 0.884, -5.348], [-3.075, 3.555, -5.351], [-4.611, 0.884, -5.348], [-4.614, 4.438, -4.722], [-6.151, 1.775, -4.725], [-1.536, 4.438, -4.722], [-3.075, 1.776, -4.723], [-4.614, 4.44, -2.836], [-6.152, 1.776, -2.836], [-1.538, 4.44, -2.836], [-3.076, 1.776, -2.836], [-3.076, 5.327, -2.205], [-4.614, 2.664, -2.205], [0.0, 0.0, -2.205], [-1.538, 2.664, -2.205], [-3.076, 5.327, -0.312], [-4.614, 2.664, -0.312], [0.0, 0.0, -0.312], [-1.538, 2.664, -0.312], [-4.614, 4.44, 0.312], [-6.152, 1.776, 0.312], [-1.538, 4.44, 0.312], [-3.076, 1.776, 0.312], [-4.614, 4.44, 2.199], [-6.152, 1.776, 2.199], [-1.538, 4.44, 2.199], [-3.076, 1.776, 2.199], [-6.152, 3.552, 2.83], [-1.538, 0.888, 2.83], [-3.076, 3.552, 2.83], [-4.614, 0.888, 2.83], [-6.152, 3.562, 4.851], [-1.538, 0.877, 4.674], [-3.076, 3.561, 4.851], [-4.614, 0.876, 4.672], [-4.613, 4.485, 5.442], [-6.152, 1.74, 5.281], [-1.539, 4.487, 5.446], [-3.077, 1.739, 5.282], [-6.137, 0.804, 7.37], [-3.088, 0.803, 7.372], [-1.537, 4.941, 7.384], [-4.613, 4.938, 7.388], [-4.612, 3.375, 8.66], [-6.14, 2.283, 8.676], [-3.086, 2.282, 8.681], [-1.535, 3.492, 8.717], [-1.538, 0.883, 9.562], [-4.615, 0.587, 9.735], [-1.529, 4.305, 10.421], [-6.099, 3.042, 11.184], [-3.109, 3.044, 11.188], [-1.521, 0.254, 12.365], [-4.596, 0.405, 12.613], [-4.6, 3.05, 14.213], [-1.52, 3.002, 14.244], [-3.021, 0.359, 15.224], [-6.179, 0.357, 15.229], [-6.176, 3.024, 17.102], [-3.02, 3.027, 17.102]]}, "structure_relaxed_in_r2scan": {"lattice_angstrom": [[0.0, 5.327, 0.0], [-6.152, 0.0, 0.0], [-1.524, -0.716, 32.775]], "species": ["Sc", "In", "In", "Sc", "Sc", "Sc", "C", "C", "C", "C", "Si", "Si", "Si", "Si", "C", "C", "C", "C", "Si", "Si", "Si", "Si", "C", "C", "C", "C", "Si", "Si", "Si", "Si", "C", "C", "C", "C", "Si", "Si", "Si", "Si", "C", "C", "C", "C", "Si", "Si", "Si", "Si", "C", "C", "C", "C", "Si", "Si", "Si", "Si", "C", "C", "C", "C", "Si", "Si", "Si", "Si", "Si", "Si", "C", "C", "Si", "C", "C", "Si", "Sc", "Sc", "C", "Sc", "Sc", "Sc", "In", "Sc", "In", "Sc", "Sc", "Sc", "Sc"], "cartesian_positions_angstrom": [[-3.075, 1.081, -14.688], [-6.151, 1.085, -14.684], [-3.076, 3.673, -13.173], [-6.152, 3.536, -12.288], [-4.58, 0.966, -11.957], [-1.572, 0.966, -11.957], [-6.151, 5.314, -10.473], [-1.513, 2.673, -10.403], [-4.638, 2.673, -10.403], [-3.076, 0.069, -10.381], [-4.594, 4.428, -9.791], [-1.558, 4.428, -9.791], [-3.076, 1.85, -9.738], [-6.151, 1.798, -9.753], [-4.615, 4.45, -7.887], [-1.536, 4.449, -7.887], [-3.075, 1.797, -7.856], [-6.152, 1.768, -7.863], [-6.151, 3.556, -7.256], [-3.076, 3.568, -7.244], [-4.613, 0.891, -7.245], [-1.539, 0.89, -7.245], [-6.151, 3.553, -5.354], [-1.539, 0.888, -5.348], [-3.076, 3.557, -5.348], [-4.613, 0.889, -5.348], [-4.614, 4.443, -4.727], [-6.152, 1.778, -4.729], [-1.537, 4.443, -4.727], [-3.076, 1.778, -4.728], [-4.614, 4.44, -2.836], [-6.152, 1.776, -2.836], [-1.538, 4.44, -2.836], [-3.076, 1.776, -2.836], [-3.076, 5.327, -2.205], [-4.614, 2.664, -2.205], [0.0, 0.0, -2.205], [-1.538, 2.664, -2.205], [-3.076, 5.327, -0.312], [-4.614, 2.664, -0.312], [0.0, 0.0, -0.312], [-1.538, 2.664, -0.312], [-4.614, 4.44, 0.312], [-6.152, 1.776, 0.312], [-1.538, 4.44, 0.312], [-3.076, 1.776, 0.312], [-4.614, 4.44, 2.199], [-6.152, 1.776, 2.199], [-1.538, 4.44, 2.199], [-3.076, 1.776, 2.199], [-6.152, 3.552, 2.83], [-1.538, 0.888, 2.83], [-3.076, 3.552, 2.83], [-4.614, 0.888, 2.83], [-6.151, 3.566, 4.834], [-1.538, 0.874, 4.666], [-3.076, 3.565, 4.834], [-4.614, 0.874, 4.66], [-4.613, 4.487, 5.453], [-6.149, 1.74, 5.286], [-1.538, 4.487, 5.456], [-3.078, 1.739, 5.287], [-6.13, 0.802, 7.4], [-3.096, 0.801, 7.402], [-1.536, 4.931, 7.386], [-4.614, 4.924, 7.377], [-4.61, 3.382, 8.714], [-6.14, 2.257, 8.695], [-3.082, 2.26, 8.696], [-1.533, 3.456, 8.75], [-1.539, 0.821, 9.599], [-4.616, 0.583, 9.817], [-1.523, 4.268, 10.422], [-6.126, 2.991, 11.19], [-3.088, 3.003, 11.185], [-1.523, 0.254, 12.429], [-4.598, 0.401, 12.666], [-4.601, 3.057, 14.196], [-1.525, 2.985, 14.25], [-3.032, 0.358, 15.298], [-6.167, 0.36, 15.299], [-6.164, 3.014, 17.111], [-3.036, 3.013, 17.111]]}}], "notes_on_the_results": {"notes": ["the search could add or remove atoms at the chemical potentials given, as if from a reservoir, and the interface energy includes what that gained; had the two crystals been their only source, with pure elements left over, the same cells would give 0.73 J/m², or less if those elements reacted in turn"]}, "run_times": ["structure search with the learned potential PET-MAD, 2 runs (83 to 100 atoms): 334 to 390 s each on 16 vCPUs (Intel Xeon).", "r²SCAN relaxation in our DFT code, 2 runs (83 to 100 atoms): 54 to 325 s each on 16 vCPUs (AMD EPYC, Intel Xeon).", "r²SCAN single point in our DFT code (100 atoms): 542 s on 16 vCPUs (Intel Xeon).", "r²SCAN single point in our DFT code (83 atoms): 57 s on 16 vCPUs (AMD EPYC)."]}